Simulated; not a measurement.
{"formula": "Mg6GeO8", "space_group": "Fm-3m", "property": "infrared spectrum", "method": {"name": "r²SCAN, from the harmonic vibrations at Γ and the Born charges", "program": "dft", "known_error": "In our tests of r²SCAN on 200 measured infrared and Raman lines of 41 crystals, half of the frequencies were within 1.6% and nine in ten within 7%, soft ones worst, but no intensity was compared with a measurement."}, "notes": ["By symmetry, the optical modes are A1g + Eg + 2T2g, seen in Raman spectra alone; 6T1u, seen in infrared spectra alone; and A2u + Eu + T1g + 3T2u, seen in neither.", "The lines are at their harmonic, transverse frequencies. Stability away from Γ wasn't calculated. Only some are described one by one, mostly the strongest. Intensities are areas, averaged over directions and for a mole of the formula as it's written. A relative one has the largest as 100, and is null where symmetry forbids the line. Only the main shares of the kinetic energy are given. A line with no motion named may still stretch bonds.", "The remaining notes are on the crystal's structure and ground state.", "The gap in r²SCAN is typically 20 to 30% too narrow, by our tests."], "structure": {"cell": {"a": 8.387}, "sites": [["Mg", "24d", 0, 0.25, 0.25], ["Ge", "4a", 0, 0, 0], ["O", "8c", 0.25, 0.25, 0.25], ["O", "24e", 0.2274, 0, 0]], "relaxed_in": "r²SCAN", "starting_structure": "a calculated one from the Alexandria database"}, "values": {"infrared_active_lines": 6, "strongest_line_cm-1": 418, "its_intensity_km_per_mol": 5635, "total_intensity_km_per_mol": 8711, "highest_polar_longitudinal_frequency_cm-1": 721, "lines": [{"frequency_cm-1": 211, "symmetry": "T2u", "relative_intensity": null, "raman_active": false, "kinetic_energy": "Mg 97%"}, {"frequency_cm-1": 383, "symmetry": "T1u", "relative_intensity": 35, "raman_active": false, "kinetic_energy": "Mg 80%, O 18%"}, {"frequency_cm-1": 418, "symmetry": "T1u", "relative_intensity": 100, "raman_active": false, "kinetic_energy": "Mg 62%, O 38%"}, {"frequency_cm-1": 457, "symmetry": "T1u", "relative_intensity": 7, "raman_active": false, "kinetic_energy": "O 68%, Mg 31%"}, {"frequency_cm-1": 551, "symmetry": "T1u", "relative_intensity": 12, "raman_active": false, "kinetic_energy": "Mg 43%, O 33%, Ge 24%"}, {"frequency_cm-1": 630, "symmetry": "A1g", "relative_intensity": null, "raman_active": true, "kinetic_energy": "O 100%", "motion": "stretches Ge–O"}], "all_absorbing_lines_cm-1": [240, 383, 418, 457, 551, 586], "their_relative_intensities": [0, 35, 100, 7, 12, 1]}, "ground_state": {"method": "r²SCAN", "program": "dft", "energy_above_hull_meV_per_atom": 11, "magnetic_order": "none"}, "notes_on_the_results": {"notes": ["The Born charges, as means over directions and each element's atoms, are 1.98 for Mg, 3.37 for Ge and −1.91 for O. A flat surface's strongest phonon polariton, at which the permittivity is −1, lies at 664 cm⁻¹."]}, "run_times": {"this_property": ["r²SCAN DFPT Γ-point phonons, permittivity and Born charges with their ground state (15 atoms, 4×4×4 k-mesh, 4×4×4 k-mesh for the field's response in a reduced basis): 2.3 min on 16 vCPUs (Intel Xeon)."]}}